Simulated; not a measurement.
{"formula": "TlHCO2", "space_group": "Pnna", "property": "orbital make-up of the electronic states", "method": {"name": "r²SCAN, with Löwdin's projections of the states", "program": "our DFT code", "known_error": "In our tests on 61 crystals, our DFT code and VASP agreed within 0.05 eV on a centre and 1 point on a share nine times in ten, but another choice of orbitals often changes a share by 10 to 60% of itself, and typically moves a centre by 0.1 eV, or by 0.3 for an early metal's d and 0.7 for a metal's p."}, "notes": ["Our DFT code projects the states on free atoms' orbitals, made orthogonal by Löwdin's method, and our own script averages over energy, so counts and shares are approximate.", "A shell's centre is the mean energy of the middle 80% of its filled states, over all its element's atoms, and its marks are the means around their 10% and 90% points. Its count includes its share of the bonds, so a formally empty shell has one too.", "What a shell has below the lowest energy that is counted, as in the 2s bands of N, O and F, is left out, so its count can be short.", "Energies are from the valence-band top, and states are counted down to −12 eV, or −17 for Tl 6s. A shell may have gaps between its marks, so its centre is a mean and needn't be a level. Weight in a distant band can pull a mark far out, and the centre too.", "The shares of the highest filled and the lowest empty state are means over any states that are degenerate with them. Those within 0.3 eV can differ, since a flatter band nearby can outweigh that state.", "The rest of the states lies in shells that aren't named, such as most elements' outer s, or in no orbital, as between the atoms.", "These states are calculated without spin–orbit coupling, which would split Tl 6p.", "The remaining notes are on the crystal's structure and ground state.", "The gap in r²SCAN is typically 20 to 30% too narrow, by our tests.", "With spin–orbit coupling a gap in r²SCAN is usually too narrow, so it needn't be nearer the real one than the gap without."], "structure": {"cell": {"a": 6.759, "b": 7.926, "c": 5.814}, "sites": [["Tl", "4c", 0.25, 0, 0.2364], ["H", "4d", 0.6659, 0.25, 0.25], ["C", "4d", 0.8296, 0.25, 0.25], ["O", "8e", 0.0842, 0.6702, 0.592]], "relaxed_in": "r²SCAN", "starting_structure": "a calculated one from the Materials Project"}, "values": {"filled_shells": {"Tl 6s": {"electrons_per_atom": 1.9, "centre_eV": -2.83, "lower_mark_eV": -6.0, "upper_mark_eV": -0.5}, "Tl 6p": {"electrons_per_atom": 0.6, "centre_eV": -3.07, "lower_mark_eV": -7.3, "upper_mark_eV": -0.5}, "H 1s": {"electrons_per_atom": 0.8, "centre_eV": -6.03, "lower_mark_eV": -9.6, "upper_mark_eV": -0.9}, "C 2p": {"electrons_per_atom": 2.0, "centre_eV": -6.41, "lower_mark_eV": -9.3, "upper_mark_eV": -4.5}, "O 2p": {"electrons_per_atom": 4.7, "centre_eV": -3.49, "lower_mark_eV": -7.5, "upper_mark_eV": -0.9}}, "shares_within_0.3_eV_of_the_valence_band_top_percent": {"O 2p": 54, "Tl 6s": 28, "Tl 6p": 9, "H 1s": 6, "C 2p": 1, "the rest": 2}, "shares_within_0.3_eV_of_the_conduction_band_bottom_percent": {"Tl 6p": 65, "C 2p": 14, "O 2p": 9, "H 1s": 1, "Tl 6s": 1, "the rest": 10}, "shares_of_the_highest_filled_state_percent": {"O 2p": 56, "Tl 6s": 29, "H 1s": 8, "Tl 6p": 5, "C 2p": 1, "the rest": 2}, "shares_of_the_lowest_empty_state_percent": {"Tl 6p": 82, "H 1s": 2, "the rest": 15}}, "ground_state": {"method": "r²SCAN", "program": "our DFT code", "energy_above_hull_meV_per_atom": 106, "magnetic_order": "none"}, "notes_on_the_results": {"notes": ["The remaining notes are on the crystal's structure and ground state.", "The crystal's relaxation began in space group Pna2_1 with 20 atoms in the primitive cell, and ended within 0.03 Å of the higher symmetry of space group Pnna."]}, "run_times": {"this_property": ["Our DFT code, r²SCAN single point with density of states (20 atoms, 80 k-points, 560-point k-mesh for the density of states): 39 s on 16 vCPUs (AMD EPYC)."]}}